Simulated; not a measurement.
{"formula": "Ca2Ir2Cu", "space_group": "Immm", "property": "phonon-limited electrical resistivity", "method": {"name": "Harmonic phonons and their coupling to the electrons by linear response in PBEsol, with spin–orbit coupling, and then the Boltzmann equation, whose result our own script scales to the converged plasma energy", "program": "dft", "known_error": "In our tests on 16 heavy metals it gave 0.6 to 1.3 times the measured resistivities, and typically 0.85 times."}, "notes": ["The mesh of phonons stands for a supercell 13 Å wide. The electrons' smearing of 0.4 eV, with which the phonons were calculated, can hide a weak charge-density wave. For the sums over the Fermi surface, the phonons and their coupling were interpolated onto a much denser mesh.", "The resistivity that is given without an axis is the inverse of the conductivity's mean over directions, the mean free path is a mean too, and the plasma energy a root mean square.", "In our tests on 19 superconductors, which were without spin–orbit coupling, λ in PBEsol missed the value inferred from experiment by a factor of 1.4 on average.", "It's in PBEsol since we don't run r²SCAN's linear response with spin–orbit coupling."], "caution": "Some of these results are doubtful; see the notes after them.", "structure": {"cell": {"a": 4.446, "b": 5.031, "c": 8.973}, "sites": [["Ca", "4i", 0, 0, 0.3075], ["Ir", "4g", 0, 0.2561, 0], ["Cu", "2b", 0, 0.5, 0.5]], "relaxed_in": "r²SCAN", "starting_structure": "a calculated one from the Alexandria database"}, "values": {"resistivity_300K_microohm_cm": 14, "resistivity_by_axis_300K_microohm_cm": {"a": 33, "b": 6.1, "c": 74}, "resistivity_rise_300K_percent_per_K": 0.35, "resistivity_77K_microohm_cm": 2.7, "resistivity_of_8nm_wire_along_best_of_three_axes_300K_microohm_cm": 9.5, "current_weighted_mean_free_path_300K_nm": 12, "drude_lifetime_300K_fs": 20, "electronic_thermal_conductivity_by_wiedemann_franz_300K_W_per_m_K": 51, "plasma_energy_eV": 4.1, "plasma_energy_by_axis_eV": {"a": 2.7, "b": 6.3, "c": 1.9}, "root_mean_square_fermi_speed_1e6_m_per_s": 0.55, "states_of_both_spins_at_fermi_level_per_eV_per_atom": 0.42, "electron_phonon_coupling_lambda": 0.27, "transport_electron_phonon_coupling": 0.25, "phonon_energy_below_which_half_of_the_transport_coupling_lies_meV": 12, "phonon_energy_below_which_half_of_the_resistivity_at_77K_lies_meV": 11}, "ground_state": {"method": "r²SCAN", "program": "dft", "energy_above_hull_meV_per_atom": 1, "magnetic_order": "none"}, "notes_on_the_results": {"notes": ["The values aren't for the structure given, but for the one to which it relaxes again in PBEsol without spin–orbit coupling, where its volume is 2.2% smaller.", "In μΩ cm, the resistivity is 1207 times the transport coupling, λ_tr, over the square of the plasma energy in eV, times 0.97 for how fully 300 K excites the phonons, and times 0.83 for the rest: the current favours the states that scatter least, and the bands change within kT of the Fermi level. The rise with temperature and the value at 77 K are by Ziman's formula, which at 77 K lay 10 to 80% above the full Boltzmann equation in our tests.", "The wire is a square one along b, the best of three directions at right angles, whose walls scatter every electron diffusely. Wires in other directions may differ: in our two tests on cubic metals, they gave up to 7% more in NiAl, and about twice as much in ReO₃.", "The mean free path isn't scaled to the converged plasma energy, and its convergence with the mesh for the Fermi surface wasn't checked. With an eighth of the points on the mesh for the Fermi surface, the resistivity comes out 2% higher, and changes by up to 3% along single directions, and the wire's differs by 1%. The full mesh's density of states is within 3% of the converged one. The phonons' own mesh wasn't refined. At q = (0, 0.5, 0.5) and q = (0.5, 0, 0.5) in the reciprocal axes of the cell that is given, where a distortion would double the primitive cell, the phonons are merely interpolated, so an instability there could be missed."]}, "run_times": {"this_property": ["PBEsol single point, 2 runs (5 atoms): 7 s (96 k-points) and 18 s (864 k-points) on 4 vCPUs (Intel Xeon).", "PBEsol relaxation (5 atoms, 432 k-points, 5 steps): 22 s on 4 vCPUs (Intel Xeon).", "PBEsol+SOC DFPT electron–phonon coupling with its ground state, Boltzmann resistivity and Eliashberg equations (5 atoms, 432 k-points, 16-point q-mesh, 8,192-point fine k- and q-mesh): 2.5 h on 60 vCPUs (Intel Xeon).", "Together these used 147 vCPU-hours."]}}